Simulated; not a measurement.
{"formula": "EuThF6", "space_group": "Cmme", "property": "magnetocrystalline anisotropy and orbital moments", "method": {"name": "r²SCAN with spin–orbit coupling, in the projected form, by second variation, and then self-consistently", "program": "dft", "known_error": "On insulators of Gd and Eu in our tests, the results that passed our checks missed the measured anisotropy by up to 0.4 meV for each such atom. r²SCAN has no unique form for spins that can tilt. On 60 random magnets with small cells, in the DFT code but with older PAW data and coarser k-meshes, the spin–orbit part in its multicollinear form, which we trust less, differed from the projected form's by a median of 21%, and had the other sign for 6."}, "notes": ["These values belong to the calculated collinear order, which may well not be the real one, and another order would have others.", "A half-filled f shell has next to no orbital moment, so its own anisotropy is small. In our tests on gadolinium and on compounds of it and of europium, the results that passed our checks missed the measured anisotropy by up to 0.4 meV for each such atom in insulators, in r²SCAN, and by up to 1.8 in metals, in PBEsol. Semilocal functionals put europium's filled f levels too high, so where they come near the Fermi level the miss can be larger. In our tests on its compounds they mostly came so near that no result passed them.", "The anisotropy is for 0 K, and includes the dipolar energy. We haven't tested the orbital moments against measurements.", "The remaining notes are on the crystal's structure and ground state.", "r²SCAN can make the volume of a compound of divalent Eu 5% too small.", "r²SCAN puts europium's filled 4f states too high, so the real gap may be much wider than r²SCAN's.", "With spin–orbit coupling a gap in r²SCAN is usually too narrow, so it needn't be nearer the real one than the gap without.", "r²SCAN can choose the wrong magnetic order, or give one to a crystal that really has none."], "caution": "Some of these results are doubtful; see the notes after them.", "values": {"anisotropy_constant_MJ_per_m3": 0.2, "anisotropy_energy_meV_per_magnetic_atom": 0.16, "easy_axis": "b", "hard_axis": "a", "direction_is_clear_of_the_known_error": false, "spin_magnetisation_T": 0.62, "orbital_moments_μB": {"spins along b": {"Eu": -0.005}, "spins along c": {"Eu": -0.003}}}, "structure": {"cell": {"a": 8.152, "b": 11.442, "c": 5.601}, "sites": [["Eu", "4g", 0, 0.25, 0.4689], ["Th", "4a", 0.25, 0, 0], ["F", "8m", 0, 0.0867, 0.1591], ["F", "16o", 0.1823, 0.1326, 0.7205]], "relaxed_in": "r²SCAN", "starting_structure": "a calculated one, made by putting other elements into a structure from the Materials Project or the Crystallography Open Database and relaxing it with the learned potential PET-OMat"}, "ground_state": {"method": "r²SCAN", "program": "dft", "energy_above_hull_meV_per_atom": 13, "magnetic_order": "ferromagnetic", "kind_of_order_is_decided_in_this_method": false}, "notes_on_the_results": {"notes": ["Spin–orbit coupling is added to the collinear state by second variation, and then self-consistently. In r²SCAN the spin moments within atomic spheres are Eu 6.77 μB. Without spin–orbit coupling, and on a rough k-mesh, the gap is about 1.1 eV. With the coupling, the narrowest in the self-consistent runs is 0.80 eV.", "The easiest direction comes out as b. Spins along c cost 0.160 meV per magnetic atom more, and along a, the hardest, 0.244. The barrier between the first two is K = 0.197 MJ/m³, to within about 0.001 from the k-points and their smearing. K is less than semilocal functionals can miss by for half-filled f shells, so which direction is easier isn't settled.", "In meV per magnetic atom, the energy along c less that along b is made of +0.170 from spin–orbit coupling in second variation, −0.004 from making it self-consistent and −0.005 from the dipolar fields between the atoms (without a sample's shape). Half the change in each element's spin–orbit energy is Eu +0.141, Th +0.048, F +0.000. That splits what two elements cause together equally between them, and would add up to the first part if second order were exact.", "Orbital moments are means over a site's atoms, projected on orthogonalised (Löwdin) atomic orbitals, in second variation, and positive where parallel to the atom's spin.", "The anisotropy field 2|K|/M would be 0.79 T and the hardness 0.80, but no field, magnetic hardness or energy product is given as a value, since K's sign isn't settled.", "The dipolar part is summed over the spin density of the run without spin–orbit coupling. It leaves out each atom's field on itself, taking an atom to be all the points that lie nearest to it.", "In its projected form, r²SCAN sees the spin density only along the direction that is being tested, so a tilt of the spins away from that direction has no exchange field.", "The finest k-mesh has 288 points, with a smearing of 0.05 eV. The directions are compared by their free energies at that smearing. The PAW data and the cutoff, of 627 eV, are the defaults of the DFT code.", "The remaining notes are on the crystal's structure and ground state.", "The magnetic order is undecided, since the lowest states are too close to rank with confidence."]}, "run_times": {"this_property": ["r²SCAN single point (16 atoms, 36 k-points, spin-polarised): 33 s on 16 vCPUs (Intel Xeon).", "NumPy and SciPy, dipolar sum over the spin density: 34 s on 16 vCPUs (Intel Xeon).", "r²SCAN single point with force-theorem magnetic anisotropy, continued from the converged state (16 atoms, 36 k-points, 288-point k-mesh for the non-self-consistent bands, spin-polarised): 2.2 min on 16 vCPUs (Intel Xeon).", "r²SCAN+SOC single point, 3 runs (16 atoms, 288 k-points, non-collinear): 2.8 to 3.2 min each on 16 vCPUs (Intel Xeon), summing to 8.9 min.", "Together these used 3.3 vCPU-hours."]}}